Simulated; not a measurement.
{"formula": "Ti8CN2", "space_group": "C2/m", "property": "plasma frequency and Fermi velocity", "method": {"name": "r²SCAN", "program": "The DFT code and BoltzTraP2 26.3.1", "known_error": "In our tests on 28 metals, its plasma frequencies missed the measured ones by 13% in the median and were mostly too high, most of all in the magnets Fe and FeSn, at 1.7 and 2.6 times the measured."}, "notes": ["BoltzTraP2 interpolated the bands from 2860 irreducible k-points. The sums over the Fermi surface are at 300 K, without spin–orbit coupling. The plasma frequency is Drude's, unscreened. All electrons are taken to have one mean free path λ, which isn't calculated. Correlations that make electrons heavier are left out."], "structure": {"cell": {"a": 9.451, "b": 7.031, "c": 4.516, "beta": 90.69}, "sites": [["Ti", "4i", 0.1772, 0, 0.7386], ["Ti", "4i", 0.3917, 0, 0.2493], ["Ti", "8j", 0.1059, 0.2089, 0.2425], ["C", "2a", 0, 0, 0], ["N", "4i", 0.3897, 0, 0.7496]], "relaxed_in": "r²SCAN", "starting_structure": "a calculated one from the Alexandria database"}, "values": {"plasma_frequency_eV": 1.76, "rms_fermi_velocity_1e5_m_per_s": 2.02, "resistivity_times_mean_free_path_1e-16_ohm_m2": 36.1, "lowest_plasma_frequency_eV": 1.63, "highest_plasma_frequency_eV": 1.95, "resistivity_times_mean_free_path_along_best_axis_1e-16_ohm_m2": 29.3, "resistivity_times_mean_free_path_along_worst_axis_1e-16_ohm_m2": 41.2}, "ground_state": {"method": "r²SCAN", "program": "dft", "energy_above_hull_meV_per_atom": 86, "magnetic_order": "none"}, "notes_on_the_results": {"notes": ["The plasma frequency is 1.95 eV at 27° from c, 1.70 at 2° from [101] and 1.63 along b, with a root mean square of 1.76. On their own k-mesh, these sums have 0.40 states per eV and atom at the Fermi level.", "The resistivity times λ is 29.3 × 10⁻¹⁶ Ω m² at 14° from c, 40.6 along b and 41.2 at 14° from the normal to the bc plane, with a harmonic mean of 36.1."]}, "run_times": {"this_property": ["r²SCAN single point with band energies, 8 runs (11 atoms, 288 k-points): from 10 s (bands at 138 k-points) to 28 s (bands at 1,430 k-points) on 16 vCPUs (AMD EPYC), summing to 2.6 min.", "BoltzTraP2, band interpolation and Boltzmann transport, 4 runs (11 atoms, 7 bands): from 5 s (138 irreducible k-points) to 52 s (2,860 irreducible k-points) on 4 vCPUs (AMD EPYC), summing to 72 s.", "Together these used 47 vCPU-minutes."]}}